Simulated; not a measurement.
{"formula": "Fe6GaAl", "space_group": "P4/mmm", "property": "electric field gradients and quadrupole couplings", "method": {"name": "r²SCAN", "program": "dft", "known_error": "In our tests on 74 crystals, none a known magnet or with a U, 83 quadrupole couplings lay typically 10% from the measured ones, but small ones can be far off, and in four salts with nearly degenerate d orbitals Fe's Mössbauer splittings were mostly 1.6 to 3 times too large."}, "notes": ["The gradients are for atoms at rest. Vzz is the tensor's principal value of largest size. A coupling is the size of eQVzz/h, for the isotope's tabulated quadrupole moment Q (Stone, IAEA, INDC(NDS)-0833, 2021). A site's number counts its element's sites in the structure's order.", "The gradients are those of the magnetic state, whose order, uneven filling of the orbitals or slight distortion can give a site a gradient or an asymmetry that the structure's symmetry forbids. Where it makes a site's atoms differ, the largest is given. An NQR line leaves out the hyperfine field of that order, which would split it.", "The remaining notes are on the crystal's structure and ground state.", "r²SCAN puts the magnetic metals Cr, Fe and Co too low in energy beside many of their compounds, so one that has been made can seem unstable, most of all where that element is among its competing phases.", "r²SCAN can give a metal moments that are too large, or that the real one lacks, and can choose the wrong order."], "caution": "Some of these results are doubtful; see the notes after them.", "structure": {"cell": {"a": 3.658, "c": 7.22}, "sites": [["Fe", "1a", 0, 0, 0], ["Fe", "1b", 0, 0, 0.5], ["Fe", "4i", 0, 0.5, 0.2502], ["Ga", "1c", 0.5, 0.5, 0], ["Al", "1d", 0.5, 0.5, 0.5]], "relaxed_in": "r²SCAN", "starting_structure": "a guess, made by putting other elements into another crystal's structure, and relaxing or resizing it with learned potentials"}, "values": {"sites": {"Fe1": {"Vzz_1e21_V_per_m2": -5.71, "asymmetry": 0.0}, "Fe2": {"Vzz_1e21_V_per_m2": -4.76, "asymmetry": 0.0}, "Fe3": {"Vzz_1e21_V_per_m2": -5.66, "asymmetry": 0.03}, "Ga": {"Vzz_1e21_V_per_m2": 0.47, "asymmetry": 0.0, "isotope": "69Ga", "quadrupole_coupling_size_MHz": 1.95, "highest_NQR_line_MHz": 0.976}, "Al": {"Vzz_1e21_V_per_m2": 0.04}}}, "ground_state": {"method": "r²SCAN", "program": "dft", "energy_above_hull_meV_per_atom": 7, "magnetic_order": "ferromagnetic"}, "notes_on_the_results": {"notes": ["At Al, a coarser mesh of k-points changes the gradient by 13%.", "By Löwdin's projections, Al's p orbital along the axis of Vzz holds 0.90 electrons, and the two across it 0.92 each on average. These counts move charge from anions to cations, so they compare only between sites with like neighbours, and to about 0.03 electron. In our tests an imbalance of under 0.2 electron followed the gradient poorly.", "At Fe1, Fe2, Fe3 and Ga, a coarser mesh of k-points may change the gradient by up to a quarter, or by 0.04 × 10²¹ V/m² where it is small.", "At Al the asymmetry comes out as 0.00, with Vzz along c, and 27Al's coupling and highest NQR line as 0.139 and 0.042 MHz. Only Vzz is given as a value, and it shows only that the gradient is near zero, since in a metal so small a one may be mostly the k-mesh's noise."]}, "run_times": {"this_property": ["r²SCAN single point with electric field gradients, 2 runs (8 atoms, spin-polarised): 22 s (1,960 k-points) and 48 s (3,872 k-points) on 16 vCPUs (AMD EPYC).", "r²SCAN single point (8 atoms, 968 k-points, spin-polarised): 57 s on 4 vCPUs (AMD EPYC).", "Together these used 22 vCPU-minutes."]}}